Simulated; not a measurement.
{"formula": "RbCaFe2Br8", "space_group": "P-1", "property": "orbital make-up of the electronic states", "method": {"name": "r²SCAN+U+rVV10 (U = 2.5 eV on Fe), with Löwdin's projections of the states", "program": "our DFT code", "known_error": "In our tests on eleven compounds of Cr to Ni, VASP's U, which acts on other orbitals than our DFT code's, gave the d states 1 to 9 points more of the valence edge, in one made the lowest empty state another band's, and moved the d states' centre up by up to 0.4 eV and the anion's p down by up to 0.6 in the five where those were compared, while another choice of orbitals often changes a share by 10 to 60% of itself."}, "notes": ["Our DFT code projects the states on free atoms' orbitals, made orthogonal by Löwdin's method, and our own script averages over energy, so counts and shares are approximate.", "A shell's centre is the mean energy of the middle 80% of its filled states, over all its element's atoms, and its marks are the means around their 10% and 90% points. Its count includes its share of the bonds, so a formally empty shell has one too.", "Energies are from the valence-band top, and states are counted down to −12 eV, or −17 for Rb 4p and Br 4p. A shell may have gaps between its marks, so its centre is a mean and needn't be a level. Weight in a distant band can pull a mark far out, and the centre too.", "The U lowers the filled states of the shell that it acts on and raises the empty ones, so these figures depend on its size.", "The shares of the highest filled and the lowest empty state are means over any states that are degenerate with them. Those within 0.3 eV can differ, since a flatter band nearby can outweigh that state.", "The rest of the states lies in shells that aren't named, such as most elements' outer s, or in no orbital, as between the atoms. Most metals' empty p shells aren't projected on, so their neighbours' counts and shares take in part of that weight.", "The empty d shell of Ca is projected on for the shares, and not for the counts.", "The d shell of Ca is wide enough to take in part of the neighbours' states, so its weight in the filled states can be too high.", "These states are calculated without spin–orbit coupling, which would split Br 4p and Rb 4p.", "The remaining notes are on the crystal's structure and ground state.", "In our tests on five chlorides and bromides, the gap in r²SCAN with a U was up to 1.5 eV too narrow.", "r²SCAN+U+rVV10 can choose the wrong magnetic order, or give one to a crystal that really has none.", "With a U, an order of the d orbitals can distort a crystal far more than it really does."], "caution": "The crystal's structure or ground state is in some doubt; see the notes after the results.", "structure": {"cell": {"a": 6.742, "b": 11.831, "c": 11.839, "alpha": 119.27, "beta": 90.18, "gamma": 106.04}, "sites": [["Rb", "2i", 0.2319, 0.4901, 0.2889], ["Ca", "1a", 0, 0, 0], ["Ca", "1f", 0.5, 0, 0.5], ["Fe", "2i", 0.1282, 0.2548, 0.7953], ["Fe", "2i", 0.3795, 0.7481, 0.7116], ["Br", "2i", 0.2356, 0.1709, 0.2564], ["Br", "2i", 0.2431, 0.4914, 0.9129], ["Br", "2i", 0.2434, 0.8208, 0.238], ["Br", "2i", 0.2438, 0.8208, 0.5709], ["Br", "2i", 0.2468, 0.1817, 0.5898], ["Br", "2i", 0.2486, 0.8233, 0.922], ["Br", "2i", 0.253, 0.5015, 0.59], ["Br", "2i", 0.274, 0.1798, 0.9184]], "relaxed_in": "r²SCAN+U+rVV10 (U = 2.5 eV on Fe)", "starting_structure": "a calculated one from the Alexandria database"}, "values": {"filled_shells": {"Rb 4p": {"electrons_per_atom": 6.0, "centre_eV": -10.19, "lower_mark_eV": -10.2, "upper_mark_eV": -10.2}, "Fe 3d": {"electrons_per_atom": 6.1, "centre_eV": -5.09, "lower_mark_eV": -7.4, "upper_mark_eV": -1.2}, "Br 4p": {"electrons_per_atom": 5.6, "centre_eV": -2.38, "lower_mark_eV": -4.0, "upper_mark_eV": -1.2}}, "shares_within_0.3_eV_of_the_valence_band_top_percent": {"Fe 3d": 69, "Br 4p": 29, "Ca 3d": 1, "the rest": 1}, "shares_within_0.3_eV_of_the_conduction_band_bottom_percent": {"Fe 3d": 77, "Br 4p": 20, "Ca 3d": 1, "the rest": 2}, "shares_of_the_highest_filled_state_percent": {"Fe 3d": 66, "Br 4p": 33, "the rest": 1}, "shares_of_the_lowest_empty_state_percent": {"Fe 3d": 73, "Br 4p": 22, "Ca 3d": 1, "the rest": 3}}, "ground_state": {"method": "r²SCAN+U+rVV10", "program": "our DFT code", "energy_above_hull_meV_per_atom": 55, "magnetic_order": "antiferromagnetic", "kind_of_order_is_decided_in_this_method": false}, "notes_on_the_results": {"notes": ["The highest energy at which Rb 4p holds most of the states is −10.14 eV, and the next band begins 2.70 eV above that.", "The remaining notes are on the crystal's structure and ground state.", "The crystal's relaxation began in space group P-3 with 12 atoms in the primitive cell, and didn't keep that symmetry.", "The magnetic order is undecided, since the lowest states are too close to rank with confidence.", "Against the structure on which the magnetic orders were first compared, the lowest one's relaxation strains the crystal by up to 1.4% and shifts atoms by up to 0.53 Å.", "The electrons with a U may settle in several states, and this is the lowest that a search found in this cell."]}, "run_times": {"this_property": ["Our DFT code, r²SCAN+U+rVV10 single point with density of states, 2 runs (48 atoms, 3×3×3 k-mesh, 180-point k-mesh for the density of states, spin-polarised): 22 to 27 min each on 16 vCPUs (Intel Xeon).", "Of these, the runs added for the analysis of the shells (methods run: r²SCAN+U+rVV10) used 5.8 vCPU-hours.", "Of these, the runs added for the analysis of the band edges (methods run: r²SCAN+U+rVV10) used 7.1 vCPU-hours.", "A calculation may also rest on runs that weren't added for it."]}}